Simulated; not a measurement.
{"formula": "LaIrSiP", "space_group": "P4/nmm", "property": "Mössbauer parameters", "of": {"nucleus": "193Ir"}, "method": {"name": "r²SCAN", "program": "dft", "known_error": "These runs use's own PAW data, which differ from the ground state's."}, "notes": ["Spin–orbit coupling is left out, which can move the gradients at and beside Ir. In our tests it moved some heavy elements' by next to nothing, and Bi's in Bi₂Se₃ by over half."], "structure": {"origin_choice": 2, "cell": {"a": 4.148, "c": 9.31}, "sites": [["La", "2c", 0.25, 0.25, 0.3037], ["Ir", "2a", 0.75, 0.25, 0], ["Si", "2c", 0.25, 0.25, 0.872], ["P", "2c", 0.25, 0.25, 0.632]], "relaxed_in": "r²SCAN", "starting_structure": "a guess, made by putting other elements into another crystal's structure, and relaxing or resizing it with learned potentials"}, "values": {"sites": {"Ir": {"isomer_shift_mm_per_s": -0.1, "quadrupole_splitting_mm_per_s": 0.1, "Vzz_1e21_V_per_m2": 0.66, "asymmetry": 0, "Vzz_axis": "along c"}}}, "ground_state": {"method": "r²SCAN", "program": "dft", "energy_above_hull_meV_per_atom": 0, "magnetic_order": "none"}, "notes_on_the_results": {"notes": ["The parameters are for atoms at rest. Velocities are for the γ ray of 73 keV. The splitting has the sign of eQVzz, for the ground level's tabulated quadrupole moment Q of +751 mb (Stone, IAEA, INDC(NDS)-0833, 2021).", "By Löwdin's projections in the DFT code, Ir's d orbitals hold 8.09 electrons, and dxy + dx²−y² − (dxz + dyz)/2 − dz² is −0.22, with z along the axis of Vzz. These counts move charge from anions to cations, so they compare only between sites with like neighbours, and to about 0.03 electron. A positive imbalance makes Vzz more positive, but uneven p orbitals, which aren't counted, often outweigh it.", "The isomer shift is against Ir metal, from the density at the nucleus by a straight line that is fitted to the measured shifts of 7 sites. So few sites make the known error itself unsure, and five of them are complex ions, which we calculated in salts of our own choice."]}, "run_times": {"this_property": ["r²SCAN single point with electric field gradients (8 atoms, 2,352 k-points): 82 s on 4 vCPUs (Intel Xeon).", "r²SCAN single point with electric field gradients on a coarser k-mesh as a check (8 atoms, 1,152 k-points): 25 s on 4 vCPUs (Intel Xeon).", "r²SCAN single point (8 atoms, 576 k-points): 13 s on 4 vCPUs (AMD EPYC).", "Together these used 8.0 vCPU-minutes."]}}